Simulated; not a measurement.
{"formula": "U3Rh4Sn13", "space_group": "Pm-3n", "property": "a calculation that gave no result", "of": {"calculation": "the analysis of the Fermi level"}, "method": {"name": "the analysis of the Fermi level, for the crystal as relaxed in r²SCAN", "program": "dft"}, "notes": ["The remaining notes are on the crystal's structure and ground state.", "A partly filled 5f shell has several states in r²SCAN, and a calculation can end in one that is up to 0.1 eV per atom above the lowest, with another gap and another ranking of the magnetic orders. In our tests, r²SCAN's volumes for metals with moments on uranium ran from 4% too small to 7% too large.", "DFT can miss strong correlation in the 5f bands of uranium, so the real states at the Fermi level may be quite different.", "r²SCAN can give a metal moments that are too large, or that the real one lacks, and can choose the wrong order."], "caution": "The crystal's structure or ground state is in some doubt; see the notes after the results.", "structure": {"cell": {"a": 9.707}, "sites": [["U", "6c", 0.25, 0, 0.5], ["Rh", "8e", 0.25, 0.25, 0.25], ["Sn", "2a", 0, 0, 0], ["Sn", "24k", 0, 0.1532, 0.3096]], "relaxed_in": "r²SCAN", "starting_structure": "a calculated one from the Materials Project"}, "ground_state": {"method": "r²SCAN", "program": "dft", "energy_above_hull_meV_per_atom": 15, "magnetic_order": "antiferromagnetic", "kind_of_order_is_decided_in_this_method": false}, "notes_on_the_results": {"notes": ["The DFT code has no result, since this run didn't finish.", "The remaining notes are on the crystal's structure and ground state.", "The ground state's moments on uranium are the spins alone, without the orbital moments that spin–orbit coupling brings. The real moments on uranium, and their order, may be quite different, and in many such metals they vanish.", "Relaxing the crystal in its magnetic order failed or led to another order, so its structure is not its own minimum.", "Its orders lie further apart than couplings of spins could put them, mostly by their fillings of the 5f orbitals, so the order is in doubt."]}, "run_times": {"this_calculation": ["r²SCAN single point with density of states, with its SCF unconverged, 2 runs (80 atoms, 4×4×4 k-mesh, 6×6×6 k-mesh for the density of states, spin-polarised): 37 to 46 min each on 32 vCPUs (Intel Xeon).", "r²SCAN single point with density of states, out of memory (80 atoms, 4×4×4 k-mesh, 6×6×6 k-mesh for the density of states, spin-polarised): 8 s on 32 vCPUs (Intel Xeon).", "Together these used 44 vCPU-hours."]}}